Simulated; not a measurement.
{"series": "Al(Me-amd)I* (Me-amd is N,N'-dimethylacetamidinate, C4H9N2), on the clean faces of conductors", "what_changes": "the face", "about": "These values are gathered from the members' own records, and the series may have further members that aren't given here. A pair of members is compared in the methods that have both. The methods disagree on it if two put it in opposite orders, each by more than any stated margin, and it's otherwise too close to tell if one is within that margin. Signs are counted likewise. A percentage is null where the mean size is within the margin. Agreement between methods doesn't show that they're right.", "quantities": [{"quantity": "the energy of Al(solid) + 4 CH4(g) + 2 NH3(g) + HI(g) → Al(Me-amd)I* + 7 H2(g), in eV", "methods_and_checks": ["Plane-wave PAW DFT. rev-vdW-DF2 made the structures and vibrations, from starts that learned potentials proposed, and r²SCAN+rVV10, optB88-vdW and RPBE are single points on those structures. optB88-vdW is close kin to rev-vdW-DF2, so their agreement shows little, and RPBE has no dispersion, so it binds large fragments too weakly. A star marks what is adsorbed. Each fragment is alone in its cell on a clean face, where a film that grows is crowded and rough. Energies are electronic, with no zero-point energy unless they say so. Against 9 binding energies of H, O and small molecules on Ru, Rh and Ir, derived from measurements, the mean absolute error was 0.33 eV (29% of the mean size) in rev-vdW-DF2, 0.49 (43%) in r²SCAN+rVV10, 0.33 (29%) in optB88-vdW and 0.29 (25%) in RPBE. In rev-vdW-DF2, all of them were too strong. RPBE's error is mostly that of NH₃ and two alkanes, which it binds too weakly or not at all. In rev-vdW-DF2, 7 differences between them of over 0.2 eV (0.61 on average) were 25% off, and 100% had the right sign. So rev-vdW-DF2 missed our pass mark (0.2 eV and 25%, with differences under 50% off and 85% right in sign). Trends between faces are barely tested. No measured case had a halogen, a precursor or a large ligand, or was on Mo or a compound. In all 26 whole reactions that were checked against tabulated enthalpies (of metal halides, carbonyls and RuO₄), all four methods put the way from the gaseous precursor to the film too far uphill, by a mean 1.6 to 1.9 eV a molecule (47% to 57% of the mean size). Their spread doesn't show this error, and how it's shared among the steps is unknown."], "members": [{"member": "Al₃Sc(111)", "rev-vdW-DF2": 0.88, "r²SCAN+rVV10": 1.35, "optB88-vdW": 0.56, "RPBE": 2.93}, {"member": "CoAl(110)", "note": "It is 0.37 eV higher in rev-vdW-DF2 in the lowest pose found with no bond past the usual limit.", "rev-vdW-DF2": -0.46, "r²SCAN+rVV10": -0.25, "optB88-vdW": -0.66, "RPBE": 1.69}, {"member": "IrAl(110)", "note": "In DFT 1 of its 6 starts didn't stay whole, and the lowest of those became Al(Me-amd)* + I*, so this minimum may be a high and short-lived one, whose energy is no guide to how strongly the face binds it.", "rev-vdW-DF2": -0.23, "r²SCAN+rVV10": -0.02, "optB88-vdW": -0.5, "RPBE": 1.83}, {"member": "NiAl(100)", "note": "In DFT 1 of its 3 starts didn't stay whole, and the lowest of those became Al(Me-amd)* + I*, so this minimum may be a high and short-lived one, whose energy is no guide to how strongly the face binds it.", "rev-vdW-DF2": -0.56, "r²SCAN+rVV10": -0.21, "optB88-vdW": -0.97, "RPBE": 2.0}, {"member": "NiAl(110)", "rev-vdW-DF2": 0.69, "r²SCAN+rVV10": 1.04, "optB88-vdW": 0.37, "RPBE": 2.99}, {"member": "Ni₂Al₃(10-11)", "rev-vdW-DF2": -0.04, "r²SCAN+rVV10": 0.38, "optB88-vdW": -0.44, "RPBE": 2.39}, {"member": "RhAl(110)", "note": "It has a pose 0.26 eV lower in rev-vdW-DF2 that counts as broken, though its Al–I distance is only 3.49 Å, so its energy depends on where a bond is taken to end. In DFT 2 of its 7 starts didn't stay whole, and the lowest of those became Al(Me-amd)* + I*, so this minimum may be a high and short-lived one, whose energy is no guide to how strongly the face binds it.", "rev-vdW-DF2": -0.01, "r²SCAN+rVV10": 0.29, "optB88-vdW": -0.28, "RPBE": 2.05}, {"member": "θ-CuAl₂(001)", "rev-vdW-DF2": 0.7, "r²SCAN+rVV10": 1.18, "optB88-vdW": 0.29, "RPBE": 3.08}, {"member": "θ-CuAl₂(101)", "rev-vdW-DF2": 1.06, "r²SCAN+rVV10": 1.3, "optB88-vdW": 0.74, "RPBE": 3.23}], "agreement": {"margin": 0.05, "all methods but RPBE": {"on_each_member's_sign": {"agree": 6, "disagree": 2, "too_close_to_tell": 1}, "on_each_pair's_order": {"agree": 32, "disagree": 2, "too_close_to_tell": 2}}, "all methods": {"on_each_member's_sign": {"agree": 4, "disagree": 5}, "on_each_pair's_order": {"agree": 28, "disagree": 6, "too_close_to_tell": 2}}, "r²SCAN+rVV10 against rev-vdW-DF2": {"on_each_member's_sign": {"agree": 6, "disagree": 0, "too_close_to_tell": 3}, "on_each_pair's_order": {"agree": 32, "disagree": 0, "too_close_to_tell": 4}, "mean_difference": 0.337, "mean_absolute_difference_as_percent_of_the_mean_size": 65.4, "mean_absolute_difference_in_changes_between_members_as_percent_of_their_mean_size": 17.3}, "optB88-vdW against rev-vdW-DF2": {"on_each_member's_sign": {"agree": 7, "disagree": 0, "too_close_to_tell": 2}, "on_each_pair's_order": {"agree": 34, "disagree": 0, "too_close_to_tell": 2}, "mean_difference": -0.324, "mean_absolute_difference_as_percent_of_the_mean_size": 63.1, "mean_absolute_difference_in_changes_between_members_as_percent_of_their_mean_size": 11.6}, "RPBE against rev-vdW-DF2": {"on_each_member's_sign": {"agree": 4, "disagree": 3, "too_close_to_tell": 2}, "on_each_pair's_order": {"agree": 29, "disagree": 4, "too_close_to_tell": 3}, "mean_difference": 2.24, "mean_absolute_difference_as_percent_of_the_mean_size": 435.4, "mean_absolute_difference_in_changes_between_members_as_percent_of_their_mean_size": 30.1}}}]}